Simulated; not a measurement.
{"series": "Ions by the loss of NO from Co(CO)(NO)L (L neutral), in the gas", "what_changes": "the ligand L", "about": "These values are gathered from the members' own records, and the series may have further members that aren't given here. A pair of members is compared in the methods that have both. The methods disagree on it if two put it in opposite orders, each by more than any stated margin, and it's otherwise too close to tell if one is within that margin. Signs are counted likewise. A percentage is null where the mean size is within the margin. Agreement between methods doesn't show that they're right.", "quantities": [{"quantity": "the threshold at 0 K of dissociative attachment, with the electron on what is lost, in eV"}, {"quantity": "the threshold at 0 K of dissociative ionisation, in eV", "methods_and_checks": ["A threshold is the least energy that an electron has to bring for the parts at rest, with no barrier or resonance calculated, and a negative one means that the step gives out energy. Single points in PySCF, in a triple-zeta basis with diffuse functions (quadruple zeta for CCSD(T)), on ωB97X-D3(BJ) structures, with a shared spin–orbit shift and, unless the value is vertical, zero-point energy. A member may never have been made. Each ion has the lowest form that any start reached. Other isomers weren't searched for, and may lie lower. The check that follows covers only the members that are marked as within it. On 16 measured thresholds of dissociative ionisation (of halomethanes, three hydrides and three carbonyls), ωB97M-V is off by a mean of 0.25 eV (2.1%), which passes the limit of 3% that was set beforehand, as do its trends."], "members": [{"member": "e⁻ + Co(vtms)(CO)(NO) → Co(vtms)(CO)⁺ + NO + 2 e⁻ (L = vtms, vinyltrimethylsilane)", "note": "In ωB97M-V, Co(vtms)(CO)(NO) is a mixture of spins (⟨S²⟩ is 1.04, against 0.00 for a pure singlet), and no energy is corrected for that.", "ωB97M-V": 7.57, "PBE0-D3(BJ)": 8.01, "r²SCAN-D4": 9.0, "B2GP-PLYP-D3(BJ)": 7.58}, {"member": "e⁻ + Co(C2Me2)(CO)(NO) → Co(C2Me2)(CO)⁺ + NO + 2 e⁻ (L = C2Me2, 2-butyne)", "note": "In ωB97M-V, Co(C2Me2)(CO)(NO) is a mixture of spins (⟨S²⟩ is 0.96, against 0.00 for a pure singlet), and no energy is corrected for that.", "ωB97M-V": 7.76, "PBE0-D3(BJ)": 8.22, "r²SCAN-D4": 9.32, "B2GP-PLYP-D3(BJ)": 7.76}, {"member": "e⁻ + Co(CO)(NO)(N2) → Co(CO)(N2)⁺ + NO + 2 e⁻ (L = N2, dinitrogen)", "note": "ωB97M-V is 0.66 eV from CCSD(T) for this value, so the main value is unsure. CCSD(T) is unsure, since its triples move it by 0.94 eV for this value. Its own record has more doubts.", "ωB97M-V": 7.95, "PBE0-D3(BJ)": 8.41, "r²SCAN-D4": 9.48, "B2GP-PLYP-D3(BJ)": 8.02, "CCSD(T)": 8.61}, {"member": "e⁻ + Co(CO)(NO)(CNMe) → Co(CO)(CNMe)⁺ + NO + 2 e⁻ (L = CNMe, methyl isocyanide)", "note": "ωB97M-V is 0.66 eV from CCSD(T) for this value, so the main value is unsure. CCSD(T) is unsure, since its triples move it by 0.94 eV for this value. Its own record has more doubts.", "ωB97M-V": 7.16, "PBE0-D3(BJ)": 7.58, "r²SCAN-D4": 8.6, "B2GP-PLYP-D3(BJ)": 7.23, "CCSD(T)": 7.83}, {"member": "e⁻ + Co(CO)(NO)(PF3) → Co(CO)(PF3)⁺ + NO + 2 e⁻ (L = PF3, trifluorophosphine)", "note": "In ωB97M-V, Co(CO)(NO)(PF3) is a mixture of spins (⟨S²⟩ is 1.14, against 0.00 for a pure singlet), and no energy is corrected for that.", "ωB97M-V": 8.26, "PBE0-D3(BJ)": 8.67, "r²SCAN-D4": 9.74, "B2GP-PLYP-D3(BJ)": 8.34}, {"member": "e⁻ + Co(CO)(NO)(PH3) → Co(CO)(PH3)⁺ + NO + 2 e⁻ (L = PH3, phosphine)", "note": "ωB97M-V is 0.69 eV from CCSD(T) for this value, so the main value is unsure. CCSD(T) is unsure, since its triples move it by 0.94 eV for this value. Its own record has more doubts.", "ωB97M-V": 7.54, "PBE0-D3(BJ)": 7.94, "r²SCAN-D4": 8.95, "B2GP-PLYP-D3(BJ)": 7.62, "CCSD(T)": 8.23}, {"member": "e⁻ + Co(CO)(NO)(PMe3) → Co(CO)(PMe3)⁺ + NO + 2 e⁻ (L = PMe3, trimethylphosphine)", "note": "In ωB97M-V, Co(CO)(NO)(PMe3) is a mixture of spins (⟨S²⟩ is 1.27, against 0.00 for a pure singlet), and no energy is corrected for that.", "ωB97M-V": 7.13, "PBE0-D3(BJ)": 7.47, "r²SCAN-D4": 8.44, "B2GP-PLYP-D3(BJ)": 7.2}, {"member": "e⁻ + Co(CO)(NO)(NMe3) → Co(CO)(NMe3)⁺ + NO + 2 e⁻ (L = NMe3, trimethylamine)", "note": "The double hybrid lies 0.60 eV outside the other functionals' range for this value. Either side may be wrong, as where one determinant describes a species badly. In ωB97M-V, Co(CO)(NO)(NMe3) is a mixture of spins (⟨S²⟩ is 1.35, against 0.00 for a pure singlet), and no energy is corrected for that.", "ωB97M-V": 7.1, "PBE0-D3(BJ)": 7.42, "r²SCAN-D4": 8.29, "B2GP-PLYP-D3(BJ)": 6.5}, {"member": "e⁻ + Co(CO)(NO)(py) → Co(CO)(py)⁺ + NO + 2 e⁻ (L = py, pyridine)", "note": "The double hybrid lies 0.64 eV outside the other functionals' range for this value. Either side may be wrong, as where one determinant describes a species badly. In ωB97M-V, Co(CO)(NO)(py) is a mixture of spins (⟨S²⟩ is 1.35, against 0.00 for a pure singlet), and no energy is corrected for that.", "ωB97M-V": 6.97, "PBE0-D3(BJ)": 7.28, "r²SCAN-D4": 8.16, "B2GP-PLYP-D3(BJ)": 6.33}, {"member": "e⁻ + Co(CO)(NO)(NCMe) → Co(CO)(NCMe)⁺ + NO + 2 e⁻ (L = NCMe, acetonitrile)", "note": "ωB97M-V is 0.68 eV from CCSD(T) for this value, so the main value is unsure. CCSD(T) is unsure, since its triples move it by 0.87 eV for this value. Its own record has more doubts.", "ωB97M-V": 6.96, "PBE0-D3(BJ)": 7.32, "r²SCAN-D4": 8.25, "B2GP-PLYP-D3(BJ)": 6.98, "CCSD(T)": 7.63}, {"member": "e⁻ + Co(CO)(NO)(OH2) → Co(CO)(OH2)⁺ + NO + 2 e⁻ (L = OH2, aqua)", "note": "ωB97M-V is 0.59 eV from CCSD(T) for this value, so the main value is unsure. CCSD(T) is unsure, since its triples move it by 0.82 eV for this value. Its own record has more doubts.", "ωB97M-V": 7.45, "PBE0-D3(BJ)": 7.82, "r²SCAN-D4": 8.7, "B2GP-PLYP-D3(BJ)": 7.13, "CCSD(T)": 8.03}, {"member": "e⁻ + Co(CO)(NO)(thf) → Co(CO)(thf)⁺ + NO + 2 e⁻ (L = thf, tetrahydrofuran)", "note": "The double hybrid lies 0.61 eV outside the other functionals' range for this value. Either side may be wrong, as where one determinant describes a species badly. In ωB97M-V, Co(CO)(NO)(thf) is a mixture of spins (⟨S²⟩ is 1.38, against 0.00 for a pure singlet), and no energy is corrected for that.", "ωB97M-V": 7.14, "PBE0-D3(BJ)": 7.47, "r²SCAN-D4": 8.32, "B2GP-PLYP-D3(BJ)": 6.54}, {"member": "e⁻ + Co(CO)(NO)(SMe2) → Co(CO)(SMe2)⁺ + NO + 2 e⁻ (L = SMe2, dimethyl sulfide)", "note": "In ωB97M-V, Co(CO)(NO)(SMe2) is a mixture of spins (⟨S²⟩ is 1.28, against 0.00 for a pure singlet), and no energy is corrected for that.", "ωB97M-V": 7.33, "PBE0-D3(BJ)": 7.68, "r²SCAN-D4": 8.63, "B2GP-PLYP-D3(BJ)": 7.4}], "agreement": {"margin": 0.05, "all methods": {"on_each_member's_sign": {"agree": 13, "disagree": 0}, "on_each_pair's_order": {"agree": 65, "disagree": 5, "too_close_to_tell": 8}}, "PBE0-D3(BJ) against ωB97M-V": {"on_each_member's_sign": {"agree": 13, "disagree": 0}, "on_each_pair's_order": {"agree": 71, "disagree": 0, "too_close_to_tell": 7}, "mean_difference": 0.382, "mean_absolute_difference_as_percent_of_the_mean_size": 5.2, "mean_absolute_difference_in_changes_between_members_as_percent_of_their_mean_size": 13.7}, "r²SCAN-D4 against ωB97M-V": {"on_each_member's_sign": {"agree": 13, "disagree": 0}, "on_each_pair's_order": {"agree": 69, "disagree": 0, "too_close_to_tell": 9}, "mean_difference": 1.35, "mean_absolute_difference_as_percent_of_the_mean_size": 18.2, "mean_absolute_difference_in_changes_between_members_as_percent_of_their_mean_size": 34.4}, "B2GP-PLYP-D3(BJ) against ωB97M-V": {"on_each_member's_sign": {"agree": 13, "disagree": 0}, "on_each_pair's_order": {"agree": 66, "disagree": 5, "too_close_to_tell": 7}, "mean_difference": -0.13, "mean_absolute_difference_as_percent_of_the_mean_size": 2.7, "mean_absolute_difference_in_changes_between_members_as_percent_of_their_mean_size": 66.3}, "CCSD(T) against ωB97M-V": {"on_each_member's_sign": {"agree": 5, "disagree": 0}, "on_each_pair's_order": {"agree": 10, "disagree": 0}, "mean_difference": 0.654, "mean_absolute_difference_as_percent_of_the_mean_size": 8.8, "mean_absolute_difference_in_changes_between_members_as_percent_of_their_mean_size": 9.7}}}, {"quantity": "the threshold at 0 K of dissociative attachment, with the electron on what remains, in eV"}]}